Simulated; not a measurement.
{"formula": "GaN", "space_group": "P6_3mc", "property": "a dopant's or impurity's charge states, levels and formation energy", "of": {"defect": "Ge on Ga's site"}, "series": ["Guests on Ga's site in GaN (P6_3mc)", "Ge on Ga's site in different crystals"], "results": {"r²SCAN": {"method": {"name": "r²SCAN supercell at one k-point, searched from several starting structures in PBEsol, corrected for its size, and set against HSE06's band edges, with the energies of the states that are stable or nearly so from a larger supercell of 140 atoms", "program": "VASP 6.6.1 for the supercells and the alignment of the band edges, and our DFT code for the host's permittivities, gap in HSE06 and competing phases, with our own scripts for the search, the relaxations and the size correction", "known_error": "As it's run here, 16 levels of single donors were 0.12 eV from measured ones on average, or 39% of their mean depth. It gave no value for 4 more, which may be the harder ones. The tests of the method as it's run here weren't blind: the calculation, and our rules for which values count, were refined after results on those cases had been seen, though nothing was fitted to them. With earlier builds and no larger supercell, a blind test missed our pass mark on 20 donors, whose depths were 0.15 eV from measured ones on average (75% of the mean depth). Formation energies were checked only for 8 interstitial 3d metals in Si, and were 0.43 eV (16%) from measured ones on average, and mostly too low.", "formation_energies": "They are VASP's, all lowered by 0.04 eV, which is our DFT code's difference from it on single points at a charge of +1, each with its own elements. That is because VASP's PAW files here are lighter."}, "values": {"host_band_gap_in_HSE06_eV": 3.21, "stable_charges": [1, 0], "transition_levels": [{"charges": "+1/0", "rests_on": "a hydrogen-like model with r²SCAN's band mass", "above_valence_band_eV": 3.19, "below_conduction_band_eV": 0.03, "kind": "shallow donor"}], "formation_energy_with_fermi_level_at_valence_band_top_eV": {"+1": -1.42, "0": 1.77}, "formation_energy_with_fermi_level_in_mid_gap_eV": 0.19, "growth_for_these_energies": {"favours_the_defect": "most", "chemical_potentials_from_elements_at_0_K_eV": {"Ge": 0.0, "Ga": -0.27}, "in_equilibrium_with": ["elemental Ge", "N₂ gas at 1000 K and 1 bar"]}}, "bader_charges": {"method": "Bader's partition of r²SCAN's density in our DFT code, on VASP's structures and spins, in units of e. They are usually much smaller than formal charges.", "by_the_cell's_charge": {"+1": {"guest": 2.07, "atom_that_it_replaces": 1.67, "nearest_neighbours": [{"element": "N", "count": 4, "mean_charge": -1.65, "in_the_perfect_crystal": -1.67}]}}}, "second_code": {"method": "Our DFT code repeated the stable states in r²SCAN as single points on VASP's structures and spins, with its own PAW files and its own energies of the elements. It then searched each for a lower electronic state, with the spin free and the atoms held. The structures, the band edges, any change in a larger supercell and any hydrogen-like estimate are taken from the first calculation, so those aren't checked.", "formation_energy_from_the_elements_in_mid_gap": {"VASP_eV": 0.49, "dft_eV": 0.46, "difference_as_percent": -7.1}, "search_by_charge": {"+1": "It found no state more than 0.05 eV lower."}}}, "HSE06": {"method": {"name": "HSE06 supercell at one k-point, with the atoms relaxed from where r²SCAN left them after a search in PBEsol, and corrected for its size, with r²SCAN's changes of energy in a larger supercell of 140 atoms", "program": "Our DFT code, after the semilocal runs in VASP 6.6.1, with our own scripts for the search, the relaxations and the size correction", "known_error": "As it's run here, 19 levels of single donors were 0.10 eV from measured ones on average, or 32% of their mean depth. It gave no value for 1 more, which may be the harder ones. The tests of the method as it's run here weren't blind: the calculation, and our rules for which values count, were refined after results on those cases had been seen, though nothing was fitted to them. With an earlier build of VASP, no larger supercell and the atoms held, a blind test missed our pass mark on 20 donors, whose depths were 0.13 eV from measured ones on average (59% of the mean depth)."}, "values": {"host_band_gap_eV": 3.21, "stable_charges": [1, 0], "transition_levels": [{"charges": "+1/0", "rests_on": "a hydrogen-like model with r²SCAN's band mass", "above_valence_band_eV": 3.19, "below_conduction_band_eV": 0.03, "kind": "shallow donor"}]}}, "DD-RSH-CAM": {"method": {"name": "DD-RSH-CAM supercell at one k-point, with the atoms relaxed from where r²SCAN left them after a search in PBEsol, and corrected for its size, with r²SCAN's changes of energy in a larger supercell of 140 atoms", "program": "Our DFT code, after the semilocal runs in VASP 6.6.1, with our own scripts for the search, the relaxations and the size correction", "known_error": "As it's run here, 20 levels of single donors were 0.15 eV from measured ones on average, or 50% of their mean depth, and mostly too deep. The tests of the method as it's run here weren't blind: the calculation, and our rules for which values count, were refined after results on those cases had been seen, though nothing was fitted to them. With an earlier build of VASP, no larger supercell and the atoms held, a blind test missed our pass mark on 17 donors, whose depths were 0.19 eV from measured ones on average (79% of the mean depth)."}, "values": {"host_band_gap_eV": 3.63, "stable_charges": [1, 0], "transition_levels": [{"charges": "+1/0", "rests_on": "a hydrogen-like model with r²SCAN's band mass", "above_valence_band_eV": 3.61, "below_conduction_band_eV": 0.03, "kind": "shallow donor"}]}}}, "agreement": "The functionals r²SCAN, HSE06 and DD-RSH-CAM agree that this defect can turn positive (a donor level), and that it is stable at a charge of +1 and 0. A level counts here however deep it is, and needn't dope the crystal. The one level that can be compared is (+1/0): r²SCAN, HSE06 and DD-RSH-CAM make it shallow by the same hydrogen-like model, and differ by under 1% of the gap. These results aren't independent: the hybrids start from r²SCAN's structures and spins, or from each other's, and try no other charge, and r²SCAN takes HSE06's band edges.", "formation_energy_from_the_elements_in_mid_gap": {"about": "The guest comes from its element at 0 K, and any atom that it replaces returns to its own, so no compound limits their chemical potentials. The Fermi level is in the middle of HSE06's gap, and each method has its own lowest charge there. The elements have r²SCAN's structures and magnetic orders in each method, but for weak moments and moves worth under 0.05 eV, and any change that r²SCAN found in a larger supercell is added in each. Unless it's noted otherwise, the r²SCAN and rev-vdW-DF2 values are VASP's, shifted by our DFT code's difference from it on single points in r²SCAN. The HSE06 value comes from the same code and supercells as its levels, with no dispersion forces. The rev-vdW-DF2 value comes from single points in VASP on r²SCAN's structures and spins, at each charge within 0.5 eV of the lowest in r²SCAN. HSE06's and rev-vdW-DF2's formation energies haven't been checked against measurements.", "r²SCAN": {"program": "VASP, shifted towards our DFT code", "charge": 1, "energy_eV": 0.46}, "HSE06": {"program": "our DFT code", "charge": 1, "energy_eV": 0.36, "by_charge_with_fermi_level_at_valence_band_top_eV": {"+1": -1.24}}, "rev-vdW-DF2": {"program": "VASP, shifted towards our DFT code", "charge": 1, "energy_eV": 0.46}, "agreement": {"on_the_sign": "they agree", "spread_eV": 0.1, "spread_as_percent_of_the_mean_size": 23}}, "explaining_quantities": {"about": "These are for the first supercell, and the charges that came out stable, except those whose energy is only an estimate. Each functional relaxes from the last one's structure, and stops once it's predicted to gain under 8 meV more (16 in r²SCAN, after its first step), so distances may be a few hundredths of an Å off its own minimum, or still the last one's. One k-point can split bonds that should be equal, by as much as 6% for a soft centre in a narrow gap, and so a splitting of that size doesn't show a real distortion. A guest's move off its site may be false too. Orbitals are Kohn–Sham ones at the supercell's one k-point, which misses the band edges, and count from that functional's own valence-band top with no correction for the cell's charge, so they aren't transition levels. The nearest atoms needn't all be bonded.", "host_band_edges_on_r²SCAN's_structure_with_the_mean_potentials_aligned": {"r²SCAN": {"valence_band_top_eV": 0.0, "conduction_band_bottom_eV": 2.33}, "HSE06": {"valence_band_top_eV": -0.56, "conduction_band_bottom_eV": 2.65}}, "host_static_permittivity_in_r²SCAN_principal_values": [9.6, 9.6, 10.6], "r²SCAN": {"moments_and_shares": "within VASP's atomic spheres", "nearest_atoms_of_the_replaced_atom_Å": {"N": [1.95, 1.95, 1.95, 1.95]}, "by_charge": {"+1": {"no_atom_moved_in_this_functional": true, "nearest_atoms_Å": {"N": [1.89, 1.89, 1.89, 1.89]}, "guest_off_its_site_Å": 0.0, "largest_move_of_a_host_atom_Å": 0.06, "the_cell's_moment_μB": 0, "highest_filled_orbital": {"eV": -0.22, "percent_on_the_guest": 0}, "lowest_empty_orbital": {"eV": 3.21, "percent_on_the_guest": 2}}}}, "HSE06": {"moments_and_shares": "Hirshfeld's and Voronoi's, in our DFT code", "nearest_atoms_of_the_replaced_atom_Å": {"N": [1.95, 1.95, 1.95, 1.95]}, "by_charge": {"+1": {"nearest_atoms_Å": {"N": [1.88, 1.88, 1.88, 1.88]}, "guest_off_its_site_Å": 0.0, "largest_move_of_a_host_atom_Å": 0.07, "the_cell's_moment_μB": 0, "highest_filled_orbital": {"eV": -0.25, "percent_on_the_guest": 0}, "lowest_empty_orbital": {"eV": 4.12, "percent_on_the_guest": 2}}}}, "DD-RSH-CAM": {"moments_and_shares": "Hirshfeld's and Voronoi's, in our DFT code", "nearest_atoms_of_the_replaced_atom_Å": {"N": [1.95, 1.95, 1.95, 1.95]}, "by_charge": {"+1": {"nearest_atoms_Å": {"N": [1.87, 1.88, 1.88, 1.88]}, "guest_off_its_site_Å": 0.0, "largest_move_of_a_host_atom_Å": 0.08, "the_cell's_moment_μB": 0, "highest_filled_orbital": {"eV": -0.27, "percent_on_the_guest": 0}, "lowest_empty_orbital": {"eV": 4.65, "percent_on_the_guest": 2}}}}}, "structure": {"host": {"relaxed_in": "r²SCAN", "relaxed_by": "our DFT code", "cell": {"a": 3.184, "c": 5.184}, "sites": [["Ga", "2b", "1/3", "2/3", 0], ["N", "2b", "1/3", "2/3", 0.3768]], "starting_structure": "a calculated one from the Materials Project"}, "defect_in_r²SCAN": {"supercell_vectors_Å": [[9.552, 0.0, 0.0], [4.776, 8.272, 0.0], [0.0, 0.0, 10.369]], "the_16_nearest_atoms_from_the_guest_by_charge_Å": {"+1": [["N", -1.54, -0.89, -0.62], ["N", 0.0, 1.78, -0.62], ["N", 1.54, -0.89, -0.62], ["N", 0.0, 0.0, 1.89], ["Ga", 0.0, 1.85, 2.59], ["Ga", 1.6, -0.93, 2.59], ["Ga", -1.61, -0.93, 2.59], ["Ga", 0.0, 1.83, -2.61], ["Ga", 1.59, -0.92, -2.61], ["Ga", -3.19, 0.01, 0.01], ["Ga", -1.59, -0.92, -2.61], ["Ga", 3.2, 0.01, 0.01], ["Ga", -1.59, -2.78, 0.01], ["Ga", -1.61, 2.76, 0.01], ["Ga", 1.61, 2.76, 0.01], ["Ga", 1.59, -2.78, 0.01]]}}}, "notes": {"on all the methods": ["Charges from +1 to −1 were calculated, in a supercell of 72 atoms whose images lie 9.6 Å apart. There, at one mean-value k-point, away from Γ, VASP relaxed 16 defect structures with PBEsol, and then, with r²SCAN, the best at each charge that the defect held. A relaxation stops, often at its first step in the second functional, once it is predicted to gain under 4 meV more in the first or 8 meV in the second (16 after its first step), and that gain is counted. One that runs out of steps may have up to 50 meV left. The size correction (after Kumagai and Oba) uses a static permittivity of 9.6 to 10.6 by axis. Of the structures in PBEsol, 4 began from random distortions, at a charge of +1. Where PBEsol left other forms near the best there, the lowest few were relaxed in r²SCAN too. Last, one in PBEsol began from the best structure of a nearby charge. That stage found no clearly lower state that is counted.", "At a charge of −1 the extra electrons spread widely from each of the search's usual starting structures that settled in PBEsol, whose conduction band lies too low. So three distorted starting structures were relaxed again at a k-point where that band lies 1.28 eV higher. The lowest structure that kept those electrons localised was relaxed in r²SCAN at the usual k-point, and kept them there too.", "Only the nearest neighbours are listed, so longer bonds may be left out.", "Every value leaves out spin–orbit coupling, which in r²SCAN hardly changes the host's gap.", "The host was relaxed with its symmetry kept. On a coarser k-mesh that both codes took, VASP's gap with the supercell's PAW files differs from our DFT code's in HSE06 by −0.009 eV (−0.3%), and in DD-RSH-CAM by −0.003 eV (−0.1%).", "DD-RSH-CAM's share of exact exchange comes from the electronic permittivity in r²SCAN, and wasn't made self-consistent. Fitted to the screening in the random-phase approximation on r²SCAN's bands, its inverse range is 1.44 Å⁻¹.", "The search can still miss a lower structure. In 91 settled defects of a random sample, twelve further random starting structures at each charge that they held lowered the least energy at some Fermi level by over 0.1 eV in 11, in r²SCAN's first supercell. The median of those falls was 0.4 eV (17% of the gap), and the largest 1.9 eV. Counting unstable charges too, 27 of 424 states fell by over 0.1 eV. This record's values include no such further random structures.", "To scale any error here, 0.1 eV is 3.1% of this crystal's gap in HSE06. The tests and other runs of ours that the methods' notes cite mostly used earlier builds of the programs."], "on r²SCAN": ["Aligned by the mean electrostatic potential, HSE06's valence-band top lies 0.56 eV below r²SCAN's, and its conduction-band bottom 0.32 eV above r²SCAN's, whose gap is 2.33 eV with the supercell's settings. Unless it is said below, a deep level stays put while those edges move, so its depth changes by that edge's shift.", "With r²SCAN, VASP also relaxed the states that are stable or nearly so in a larger supercell, of 140 atoms whose images lie 12.2 Å apart, and corrected them likewise. That changed their energies by −0.03 eV at +1. The results include those changes, while the structures are the first cell's. Any other charge takes the change of the nearest one that was repeated. Counting from the valence-band top, the first cell alone gave (+1/0) shallow, about 0.026 eV from the conduction-band bottom by a hydrogen-like model.", "The level (+1/0) is shallow: no deeper state of its electron was found by a search that began in PBEsol, and a hydrogen-like model with a calculated band mass of 0.19 free-electron masses binds it by roughly 0.026 eV.", "At a charge of +1, it has 4 N at 1.89 Å, where Ga had 4 N at 1.95 Å.", "With the Fermi level at the valence-band top, the formation energy is 6.49 eV at a charge of −1. By these runs that charge is never stable, and in a larger cell the defect may not keep it.", "N₂ is taken as no richer than at 1000 K and 1 bar, and all else is at 0 K. With the Fermi level less than 1.42 eV above the valence-band top its energy is below zero, so it would form until it had pushed the Fermi level back.", "HSE06 often makes so wide a gap too narrow, by a few tenths of an eV or, in the widest, by over 2 eV, so levels may lie further from one edge or both than is given, and one just inside the true gap may be missed. The edges' error also passes into the formation energies of charged states, and of those with a shallow or localised carrier.", "The chemical potentials rest on energies at 0 K in r²SCAN, by our DFT code, of the elements, the host and any competing phases, each relaxed within its symmetry and searched for lower magnetic states in small cells. Those phases were picked from lists of known and predicted crystals by earlier calculations and learned potentials' estimates, so one may have been missed. Unmeasured cells that seem to be only the host with a little of the guest weren't counted."], "on HSE06": ["Our DFT code then relaxed the perfect cell and three of the defect's structures in HSE06, on the same lattice. The perfect cell's atoms hardly moved. The valence-band top and the gap of 3.21 eV are HSE06's by our DFT code for the crystal's own cell, whose atoms were relaxed likewise, but on a k-mesh and with its symmetry kept. That hardly changed the gap.", "At each structure's end our DFT code searched for a lower electronic state, with the net spin free. The atoms were held in that search, so it can miss a state that is lower only once they have moved. For the states that count it found none more than 0.03 eV lower.", "With r²SCAN, VASP also relaxed the states that are stable or nearly so in a larger supercell, of 140 atoms whose images lie 12.2 Å apart, and corrected them likewise. That changed their energies by −0.03 eV at +1. HSE06 wasn't run in that cell, and its energies at those charges are given the same changes. Any other charge takes the change of the nearest one that was repeated.", "As the Fermi level rises through the gap, the defect's charge goes from +1 to 0. (+1/0) is shallow: no deeper state of its electron was found, and a hydrogen-like model with a calculated band mass of 0.19 free-electron masses binds it by roughly 0.026 eV. No negative state was found to be stable in the gap.", "Counting from the valence-band top, the study from r²SCAN's energies, in the same gap, has (+1/0) shallow, about 0.026 eV from the conduction-band bottom by a hydrogen-like model.", "At a charge of +1, it has 4 N at 1.88 Å, where Ga had 4 N at 1.95 Å.", "In HSE06 some of the charge is in a band at a charge of 0, so that state is left out.", "The defect's own relaxation in HSE06 gained 0.01 eV at +1 and 0.02 eV at −1.", "These further numbers aren't settled. A state at a charge of 0 isn't counted, since some of the charge is in a band. If it is counted, then by HSE06's own states, at +1, 0 and −1, (+1/0) lies 0.61 eV inside the conduction band. The energy of so spread an electron depends on the cell. At its one k-point, the perfect crystal's lowest empty level lies 1.03 eV above the conduction-band bottom, and the electron gains up to 0.16 eV by exchange with itself.", "A shallow level's depth isn't the hybrid's own, since the model takes the mass and permittivity that the study in r²SCAN used. HSE06 often makes so wide a gap too narrow, by a few tenths of an eV or, in the widest, by over 2 eV, so levels may lie further from one edge or both than is given, and one just inside the true gap may be missed."], "on DD-RSH-CAM": ["Our DFT code then relaxed the perfect cell and three of the defect's structures in DD-RSH-CAM, on the same lattice. The perfect cell's atoms hardly moved. The valence-band top and the gap of 3.63 eV are DD-RSH-CAM's by our DFT code for the crystal's own cell, whose atoms were relaxed likewise, but on a k-mesh and with its symmetry kept. That hardly changed the gap. DD-RSH-CAM's share of exact exchange falls from 100% at short range to 18% at long range, which is the inverse of the crystal's electronic permittivity, and is half way between at 0.3 Å.", "At each structure's end our DFT code searched for a lower electronic state, with the net spin free. The atoms were held in that search, so it can miss a state that is lower only once they have moved. For the states that count it found none more than 0.03 eV lower.", "With r²SCAN, VASP also relaxed the states that are stable or nearly so in a larger supercell, of 140 atoms whose images lie 12.2 Å apart, and corrected them likewise. That changed their energies by −0.03 eV at +1. DD-RSH-CAM wasn't run in that cell, and its energies at those charges are given the same changes. Any other charge takes the change of the nearest one that was repeated.", "As the Fermi level rises through the gap, the defect's charge goes from +1 to 0. (+1/0) is shallow: no deeper state of its electron was found, and a hydrogen-like model with a calculated band mass of 0.19 free-electron masses binds it by roughly 0.026 eV. No negative state was found to be stable in the gap.", "Counting from the valence-band top, the study from r²SCAN's energies, in HSE06's gap of 3.2 eV, has (+1/0) shallow, about 0.026 eV from the conduction-band bottom by a hydrogen-like model.", "At a charge of +1, it has 4 N at 1.88 Å, where Ga had 4 N at 1.95 Å.", "In DD-RSH-CAM some of the charge is in a band at a charge of 0, so that state is left out.", "The defect's own relaxation in DD-RSH-CAM gained 0.01 eV at +1 and 0.02 eV at −1.", "These further numbers aren't settled. A state at a charge of 0 isn't counted, since some of the charge is in a band. If it is counted, then by DD-RSH-CAM's own states, at +1, 0 and −1, (+1/0) lies 0.50 eV inside the conduction band. The energy of so spread an electron depends on the cell. At its one k-point, the perfect crystal's lowest empty level lies 1.14 eV above the conduction-band bottom, and the electron gains up to 0.35 eV by exchange with itself.", "A shallow level's depth isn't the hybrid's own, since the model takes the mass and permittivity that the study in r²SCAN used."]}, "run_times": ["HSE06 single point, with a search for lower states, in our DFT code (72 atoms): 183 s on 8 vCPUs (AMD EPYC).", "HSE06 relaxation, with a search for lower states, in our DFT code (72 atoms): 93 s on 8 vCPUs (AMD EPYC).", "HSE06 band edges of the host in our DFT code (4 atoms): 6 s on 16 vCPUs (AMD EPYC).", "HSE06 relaxation of the host's own cell in our DFT code (4 atoms): 14 s on 8 vCPUs (Intel Xeon).", "HSE06 band edges of the host in our DFT code (4 atoms): 13 s on 8 vCPUs (AMD EPYC).", "HSE06 relaxation, with a search for lower states, in our DFT code, 3 runs (72 atoms): 19 to 24 s each on one H200.", "DD-RSH-CAM single point, with a search for lower states, in our DFT code (72 atoms): 326 s on 8 vCPUs (AMD EPYC).", "DD-RSH-CAM relaxation, with a search for lower states, in our DFT code (72 atoms): 157 s on 8 vCPUs (AMD EPYC).", "DD-RSH-CAM band edges of the host in our DFT code (4 atoms): 7 s on 16 vCPUs (AMD EPYC).", "DD-RSH-CAM relaxation of the host's own cell in our DFT code (4 atoms): 15 s on 8 vCPUs (AMD EPYC).", "DD-RSH-CAM band edges of the host in our DFT code (4 atoms): 21 s on 8 vCPUs (Intel Xeon).", "DD-RSH-CAM relaxation, with a search for lower states, in our DFT code, 3 runs (72 atoms): 22 to 30 s each on one H200.", "HSE06 single point of a reference in our DFT code, 2 runs (2 to 4 atoms): 21 to 38 s each on 8 vCPUs (AMD EPYC).", "r²SCAN single point, with a search for lower states, in our DFT code, 2 runs (72 atoms): 39 to 87 s each on 8 vCPUs (AMD EPYC).", "r²SCAN single point of a reference in our DFT code, 2 runs (2 to 4 atoms): 3 to 4 s each on 8 vCPUs (AMD EPYC)."]}